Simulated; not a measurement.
{"material": "TiC on β-Ga₂O₃(010)", "family": "contacts to zinc oxide and gallium oxide", "design": {"semiconductor": "beta-Ga2O3", "face": "(010)", "contact": "TiC"}, "name": "TiC on β-Ga₂O₃(010)", "semiconductor": "beta-Ga2O3", "semiconductor_face": "(010)", "contact": "TiC", "contact_structure": "rock salt", "contact_space_group": "Fm-3m", "spin": "none, so any magnetic order is left out", "terminating_element": null, "segregated_element": null, "method": "Periodic cells of alternating semiconductor and contact, each with two interfaces and its own orientation of the contact, which takes the strain. The learned potential PET-MAD chose each cell's endings and arrangement. The DFT code then relaxed all but the semiconductor's middle in r²SCAN (PAW, 480 eV). A barrier joins r²SCAN's Fermi level to the bulk's HSE06 band edges through the electrostatic potential in that middle. It and the interface energy are means of the cell's two interfaces. The interface energy is against the bulk semiconductor and the strained contact, whose strain energy is the learned potential's, at the chemical potentials given, which are in the middle of any range that is left free, and against the pure element for any added atoms. That with no reservoir has each cell at the potentials that favour it least, of those that the two crystals allow. A relaxation has settled once its forces are under 0.12 eV/Å and the next step promises under 0.03 eV, or once they are under 0.35 eV/Å and two steps have gained under 0.03 eV.", "check_against_measurements": {"summary": "This method failed its comparison with measurements on such contacts. Against published electron barriers of 28 contacts on ZnO and β-Ga₂O₃, it was 0.57 eV off (root mean square), and 0.28 eV too low on average. The difference between two contacts was 0.75 eV off, which is worse than the 0.25 eV of predicting none, as it makes barriers vary with the metal far more than measured ones do. Compounds and interface energies are unchecked. That comparison came before the search was made to favour stoichiometric faces, and a rerun of most of its cases was still worse than predicting none. The calculated gaps of ZnO and β-Ga₂O₃ are only 2.50 and 4.19 eV, against a measured 3.35 (as quoted in Allen's thesis, University of Canterbury, 2008) and 4.88 (as quoted by Mock et al., Physical Review B 96, 245205, 2017), so hole barriers are probably too low. So these values are this method's, and aren't known to be a real contact's.", "properties": {}}, "notes": ["with one cell, the barrier is that of the arrangement found, and another search could give a different one", "every interface is clean and at 0 K; the search lets the outer 3 to 4 Å of each crystal mix, which for a reactive metal can take up most or all of the contact, as that may be only 11 Å thick", "the search is short and can miss the lowest arrangement, and the barriers have no image lowering or band bending", "the k-mesh is shifted to leave out the zone's centre, so states at a band's very edge aren't sampled; a negative barrier means that the Fermi level lies in the band, and its size is rough", "in choosing the cells, any more or less O than a stoichiometric face has was priced at whichever end of the semiconductor's range of chemical potentials favours it least"], "caution": "Some of these results are doubtful; see the notes after them.", "electron_barrier_eV": 0.77, "hole_barrier_eV": 3.41, "hse06_band_gap_eV": 4.19, "interface_energy_J_per_m2": 0.95, "interface_energy_with_no_reservoir_J_per_m2": 1.64, "values_are": "means over the cells", "cells_without_a_result": 0, "barrier_standard_error_eV": 0.5, "barrier_standard_error_is": "from the difference between a cell's two interfaces", "chemical_potentials_against_the_elements_eV": {"Ga": -2.61, "O": -1.74, "Ti": -1.04, "C": -1.04}, "cells": [{"contact_face": "(100)", "contact_strains_percent": [-2.8, -5.1], "area_angstrom2": 69.1, "formula": "C44Ga64O97Ti48", "electron_barrier_eV": 0.77, "hole_barrier_eV": 3.41, "interface_energy_J_per_m2": 0.95, "rough_electron_barriers_at_the_semiconductors_upper_and_lower_faces_from_the_field_in_its_middle_eV": [0.27, 1.27], "k_mesh": [6, 2, 1], "largest_force_eV_per_angstrom": 0.042, "relaxation_settled": true, "thickest_mixed_layer_angstrom": 0.6, "contact_atoms": 92, "contact_atoms_over_3.6_angstrom_from_the_semiconductors": 52, "structure_from_the_learned_potential": {"lattice_angstrom": [[5.808, 0.0, 0.0], [2.884, 11.902, 0.0], [-0.57, -4.245, 38.125]], "species": ["Ti", "Ti", "Ti", "C", "C", "Ti", "C", "C", "C", "C", "Ti", "Ti", "Ti", "C", "C", "Ti", "Ti", "Ti", "O", "Ti", "C", "Ti", "C", "C", "C", "C", "Ti", "Ti", "Ti", "C", "Ti", "Ga", "Ga", "O", "O", "O", "O", "O", "O", "Ga", "Ga", "O", "O", "Ga", "Ga", "Ga", "Ga", "O", "O", "O", "O", "O", "O", "Ga", "O", "Ga", "O", "O", "O", "Ga", "Ga", "Ga", "Ga", "Ga", "Ga", "O", "O", "O", "O", "O", "O", "Ga", "Ga", "Ga", "Ga", "O", "O", "O", "O", "O", "O", "Ga", "Ga", "Ga", "Ga", "O", "O", "O", "O", "O", "O", "Ga", "Ga", "Ga", "Ga", "O", "O", "O", "O", "O", "O", "Ga", "Ga", "Ga", "Ga", "O", "O", "O", "O", "O", "O", "Ga", "Ga", "Ga", "Ga", "O", "O", "O", "O", "O", "O", "Ga", "Ga", "Ga", "Ga", "O", "O", "O", "O", "O", "O", "Ga", "Ga", "Ga", "Ga", "O", "O", "O", "O", "O", "O", "Ga", "Ga", "Ga", "Ga", "O", "O", "O", "O", "O", "O", "Ga", "Ga", "O", "Ga", "Ga", "O", "O", "O", "O", "O", "Ga", "Ga", "O", "O", "Ga", "O", "O", "O", "Ga", "O", "O", "O", "Ga", "Ga", "O", "O", "Ga", "Ga", "O", "O", "Ga", "Ga", "O", "O", "O", "Ga", "O", "O", "Ga", "C", "Ti", "Ti", "C", "Ti", "C", "C", "Ti", "C", "C", "Ti", "Ti", "Ti", "O", "Ti", "Ti", "C", "C", "C", "C", "Ti", "Ti", "Ti", "Ti", "C", "Ti", "C", "C", "C", "Ti", "Ti", "C", "C", "C", "C", "C", "C", "C", "C", "Ti", "Ti", "Ti", "Ti", "Ti", "Ti", "Ti", "Ti", "C", "C", "C", "C", "C", "C", "C", "C", "Ti", "Ti", "Ti", "Ti", "Ti", "Ti", "Ti", "Ti"], "cartesian_positions_angstrom": [[5.882, 4.492, -15.117], [5.873, 7.515, -15.045], [2.983, 7.524, -15.028], [1.515, 6.004, -14.983], [4.443, 6.002, -14.975], [2.994, 4.489, -14.993], [7.328, 8.984, -14.93], [4.455, 3.042, -14.896], [4.426, 8.982, -14.907], [1.524, 3.042, -14.895], [5.868, 10.484, -14.909], [2.998, 1.546, -14.89], [2.975, 10.484, -14.899], [1.536, 0.059, -14.858], [4.445, 0.068, -14.852], [5.889, 1.558, -14.857], [1.541, 6.018, -12.985], [4.402, 6.033, -12.971], [5.875, 7.452, -12.934], [7.307, 8.958, -12.83], [2.981, 4.605, -12.826], [1.587, 3.055, -12.759], [2.963, 7.395, -12.77], [5.882, 10.412, -12.641], [2.972, 1.632, -12.636], [2.95, 10.385, -12.609], [4.435, 8.961, -12.616], [4.44, 0.065, -12.584], [1.535, 0.021, -12.573], [5.911, 1.639, -12.553], [4.361, 3.043, -12.481], [5.841, 4.875, -10.842], [2.944, 7.233, -10.701], [7.189, 8.263, -10.65], [1.514, 3.667, -10.633], [4.474, 8.251, -10.632], [4.397, 0.056, -10.582], [1.536, 0.005, -10.576], [4.394, 3.639, -10.588], [1.21, 1.811, -10.367], [7.351, 10.138, -10.35], [2.883, 6.001, -9.329], [5.852, 5.916, -9.284], [3.004, 4.023, -9.231], [5.728, 7.865, -9.188], [4.372, 10.85, -9.093], [4.277, 1.077, -9.077], [2.713, 2.042, -9.059], [5.95, 9.887, -9.037], [2.793, 9.962, -8.983], [5.872, 1.938, -8.936], [4.16, 4.075, -7.672], [4.523, 7.842, -7.665], [5.799, 4.907, -7.695], [7.133, 7.98, -7.673], [2.902, 6.976, -7.685], [1.576, 3.925, -7.66], [4.286, 0.03, -7.556], [4.392, 11.874, -7.559], [7.34, 9.996, -7.496], [1.36, 1.916, -7.497], [4.354, 10.813, -6.06], [4.345, 1.092, -6.057], [2.989, 4.102, -6.09], [5.697, 7.794, -6.082], [2.757, 9.908, -6.044], [5.938, 1.997, -6.041], [5.925, 9.798, -6.086], [2.772, 2.098, -6.086], [2.847, 6.02, -6.116], [5.845, 5.881, -6.12], [5.802, 4.873, -4.557], [2.89, 7.029, -4.557], [7.328, 10.013, -4.557], [1.364, 1.888, -4.557], [4.192, 3.996, -4.557], [4.5, 7.906, -4.557], [1.58, 3.888, -4.557], [7.111, 8.013, -4.557], [4.309, 0.045, -4.557], [4.382, 11.857, -4.557], [4.339, 10.824, -3.038], [4.352, 1.078, -3.038], [2.982, 4.062, -3.038], [5.709, 7.839, -3.038], [2.729, 9.947, -3.038], [5.962, 1.955, -3.038], [5.926, 9.839, -3.038], [2.766, 2.062, -3.038], [2.847, 5.996, -3.038], [5.844, 5.906, -3.038], [5.802, 4.873, -1.519], [2.89, 7.029, -1.519], [7.328, 10.013, -1.519], [1.364, 1.888, -1.519], [4.192, 3.996, -1.519], [4.5, 7.906, -1.519], [1.58, 3.888, -1.519], [7.111, 8.013, -1.519], [4.309, 0.045, -1.519], [4.382, 11.857, -1.519], [4.339, 10.824, 0.0], [4.352, 1.078, 0.0], [2.982, 4.062, 0.0], [5.709, 7.839, 0.0], [2.729, 9.947, 0.0], [5.962, 1.955, 0.0], [5.926, 9.839, 0.0], [2.766, 2.062, 0.0], [2.847, 5.996, 0.0], [5.844, 5.906, 0.0], [5.802, 4.873, 1.519], [2.89, 7.029, 1.519], [7.328, 10.013, 1.519], [1.364, 1.888, 1.519], [4.192, 3.996, 1.519], [4.5, 7.906, 1.519], [1.58, 3.888, 1.519], [7.111, 8.013, 1.519], [4.309, 0.045, 1.519], [4.382, 11.857, 1.519], [4.339, 10.824, 3.038], [4.352, 1.078, 3.038], [2.982, 4.062, 3.038], [5.709, 7.839, 3.038], [2.729, 9.947, 3.038], [5.962, 1.955, 3.038], [5.926, 9.839, 3.038], [2.766, 2.062, 3.038], [2.847, 5.996, 3.038], [5.844, 5.906, 3.038], [5.802, 4.873, 4.557], [2.89, 7.029, 4.557], [7.328, 10.013, 4.557], [1.364, 1.888, 4.557], [4.192, 3.996, 4.557], [4.5, 7.906, 4.557], [1.58, 3.888, 4.557], [7.111, 8.013, 4.557], [4.309, 0.045, 4.557], [4.382, 11.857, 4.557], [4.334, 10.837, 6.088], [4.353, 1.085, 6.06], [2.99, 4.066, 6.04], [5.701, 7.836, 6.042], [2.725, 9.951, 6.101], [5.962, 1.97, 6.102], [5.917, 9.846, 6.11], [2.765, 2.066, 6.106], [2.835, 5.989, 6.09], [5.856, 5.901, 6.093], [1.374, 1.883, 7.584], [7.307, 10.03, 7.588], [4.462, 7.901, 7.561], [2.853, 7.028, 7.598], [5.826, 4.871, 7.605], [4.223, 3.977, 7.578], [7.082, 8.018, 7.614], [4.319, 0.07, 7.604], [1.596, 3.875, 7.644], [4.378, 11.86, 7.65], [5.65, 7.817, 9.038], [3.034, 4.098, 9.044], [2.811, 5.99, 9.137], [2.838, 2.096, 9.132], [4.42, 1.068, 9.125], [5.837, 5.877, 9.148], [2.667, 9.972, 9.152], [5.856, 9.843, 9.14], [4.283, 10.833, 9.181], [6.025, 1.955, 9.216], [4.444, 7.89, 10.548], [7.048, 7.986, 10.556], [1.598, 1.884, 10.599], [7.199, 9.997, 10.625], [4.139, 0.011, 10.612], [4.181, 4.026, 10.631], [2.854, 7.055, 10.666], [5.79, 4.92, 10.723], [4.203, 11.882, 10.772], [1.5, 3.863, 10.813], [5.779, 7.823, 11.969], [3.015, 4.174, 12.085], [2.799, 2.109, 12.099], [2.564, 9.653, 12.109], [5.59, 9.698, 12.115], [4.347, 0.984, 12.173], [2.601, 6.061, 12.174], [5.489, 5.996, 12.179], [4.051, 10.755, 12.24], [6.709, 7.74, 14.086], [2.326, 9.344, 14.124], [2.334, 6.108, 14.157], [3.834, 4.613, 14.132], [5.348, 6.046, 14.164], [3.874, 10.778, 14.255], [6.766, 4.677, 14.337], [5.382, 9.354, 14.346], [6.77, 10.75, 14.396], [0.956, 1.769, 14.439], [5.338, 0.335, 14.508], [5.319, 3.197, 14.547], [2.379, 3.186, 14.562], [3.845, 1.775, 14.608], [2.421, 0.337, 14.602], [6.757, 7.712, 16.428], [2.409, 6.247, 16.423], [5.288, 6.238, 16.431], [2.415, 9.184, 16.453], [5.296, 9.191, 16.47], [3.846, 4.78, 16.567], [3.841, 10.658, 16.594], [6.758, 4.777, 16.571], [6.772, 10.664, 16.6], [5.302, 3.264, 16.577], [3.846, 7.713, 16.61], [2.407, 3.264, 16.595], [5.317, 0.272, 16.6], [2.414, 0.269, 16.604], [0.948, 1.766, 16.67], [3.865, 1.767, 16.708], [3.862, 1.766, 18.798], [0.957, 1.767, 18.784], [6.758, 4.761, 18.749], [6.754, 7.713, 18.728], [6.751, 10.67, 18.771], [3.853, 4.762, 18.744], [3.851, 7.713, 18.724], [3.848, 10.67, 18.761], [2.404, 3.275, 18.785], [5.311, 3.278, 18.786], [5.311, 6.242, 18.756], [5.31, 9.189, 18.764], [2.411, 0.261, 18.798], [2.393, 6.242, 18.762], [2.392, 9.186, 18.766], [5.319, 0.26, 18.79], [5.309, 3.265, 20.951], [2.406, 3.263, 20.967], [2.401, 6.239, 20.991], [2.399, 9.191, 20.994], [5.316, 0.262, 20.966], [5.305, 6.242, 20.989], [5.3, 9.191, 21.002], [2.412, 0.265, 20.972], [3.855, 4.767, 20.97], [6.76, 4.766, 20.97], [6.758, 7.718, 21.005], [6.746, 10.66, 20.973], [3.855, 1.768, 20.944], [3.849, 7.718, 21.012], [3.853, 10.662, 20.968], [0.963, 1.768, 20.945]]}, "structure_relaxed_in_r2scan": {"lattice_angstrom": [[5.808, 0.0, 0.0], [2.884, 11.902, 0.0], [-0.547, -4.219, 38.147]], "species": ["Ti", "Ti", "Ti", "C", "C", "Ti", "C", "C", "C", "C", "Ti", "Ti", "Ti", "C", "C", "Ti", "Ti", "Ti", "O", "Ti", "C", "Ti", "C", "C", "C", "C", "Ti", "Ti", "Ti", "C", "Ti", "Ga", "Ga", "O", "O", "O", "O", "O", "O", "Ga", "Ga", "O", "O", "Ga", "Ga", "Ga", "Ga", "O", "O", "O", "O", "O", "O", "Ga", "O", "Ga", "O", "O", "O", "Ga", "Ga", "Ga", "Ga", "Ga", "Ga", "O", "O", "O", "O", "O", "O", "Ga", "Ga", "Ga", "Ga", "O", "O", "O", "O", "O", "O", "Ga", "Ga", "Ga", "Ga", "O", "O", "O", "O", "O", "O", "Ga", "Ga", "Ga", "Ga", "O", "O", "O", "O", "O", "O", "Ga", "Ga", "Ga", "Ga", "O", "O", "O", "O", "O", "O", "Ga", "Ga", "Ga", "Ga", "O", "O", "O", "O", "O", "O", "Ga", "Ga", "Ga", "Ga", "O", "O", "O", "O", "O", "O", "Ga", "Ga", "Ga", "Ga", "O", "O", "O", "O", "O", "O", "Ga", "Ga", "Ga", "Ga", "O", "O", "O", "O", "O", "O", "Ga", "Ga", "O", "Ga", "Ga", "O", "O", "O", "O", "O", "Ga", "Ga", "O", "O", "Ga", "O", "O", "O", "Ga", "O", "O", "O", "Ga", "Ga", "O", "O", "Ga", "Ga", "O", "O", "Ga", "Ga", "O", "O", "O", "Ga", "O", "O", "Ga", "C", "Ti", "Ti", "C", "Ti", "C", "C", "Ti", "C", "C", "Ti", "Ti", "Ti", "O", "Ti", "Ti", "C", "C", "C", "C", "Ti", "Ti", "Ti", "Ti", "C", "Ti", "C", "C", "C", "Ti", "Ti", "C", "C", "C", "C", "C", "C", "C", "C", "Ti", "Ti", "Ti", "Ti", "Ti", "Ti", "Ti", "Ti", "C", "C", "C", "C", "C", "C", "C", "C", "Ti", "Ti", "Ti", "Ti", "Ti", "Ti", "Ti", "Ti"], "cartesian_positions_angstrom": [[5.883, 4.472, -15.112], [5.872, 7.481, -15.059], [2.982, 7.495, -15.045], [1.514, 5.982, -14.999], [4.439, 5.982, -14.985], [2.993, 4.467, -15.017], [7.328, 8.966, -14.929], [4.455, 3.012, -14.902], [4.418, 8.963, -14.902], [1.527, 3.008, -14.92], [5.868, 10.463, -14.932], [2.998, 1.516, -14.914], [2.974, 10.465, -14.923], [1.538, 0.029, -14.864], [4.443, 0.045, -14.858], [5.89, 1.532, -14.901], [1.529, 5.981, -12.979], [4.419, 5.993, -12.961], [5.879, 7.44, -12.938], [7.3, 8.924, -12.836], [2.976, 4.575, -12.849], [1.585, 3.044, -12.796], [2.961, 7.367, -12.773], [5.88, 10.39, -12.641], [2.976, 1.606, -12.65], [2.948, 10.373, -12.583], [4.434, 8.937, -12.63], [4.439, 0.048, -12.6], [1.539, 0.007, -12.585], [5.917, 1.598, -12.532], [4.375, 3.04, -12.533], [5.858, 4.911, -10.816], [2.935, 7.22, -10.698], [7.188, 8.264, -10.634], [1.517, 3.665, -10.637], [4.473, 8.226, -10.63], [4.38, 0.04, -10.58], [1.546, 0.007, -10.573], [4.413, 3.67, -10.613], [1.157, 1.809, -10.407], [7.379, 10.131, -10.358], [2.887, 5.996, -9.302], [5.858, 5.938, -9.232], [3.027, 4.009, -9.275], [5.719, 7.879, -9.197], [4.387, 10.861, -9.095], [4.261, 1.063, -9.082], [2.71, 2.047, -9.046], [5.962, 9.886, -9.016], [2.807, 9.965, -8.972], [5.861, 1.924, -8.937], [4.157, 4.078, -7.673], [4.52, 7.851, -7.649], [5.797, 4.91, -7.68], [7.135, 7.985, -7.635], [2.904, 6.97, -7.681], [1.568, 3.922, -7.623], [4.286, 0.024, -7.55], [4.394, 11.881, -7.554], [7.347, 9.994, -7.504], [1.358, 1.922, -7.519], [4.354, 10.818, -6.07], [4.349, 1.09, -6.067], [2.983, 4.094, -6.114], [5.703, 7.803, -6.1], [2.755, 9.922, -6.031], [5.946, 1.984, -6.032], [5.928, 9.808, -6.064], [2.772, 2.092, -6.068], [2.849, 6.015, -6.102], [5.837, 5.888, -6.1], [5.802, 4.873, -4.557], [2.89, 7.029, -4.557], [7.328, 10.013, -4.557], [1.364, 1.888, -4.557], [4.192, 3.996, -4.557], [4.5, 7.906, -4.557], [1.58, 3.888, -4.557], [7.111, 8.013, -4.557], [4.309, 0.045, -4.557], [4.382, 11.857, -4.557], [4.339, 10.824, -3.038], [4.352, 1.078, -3.038], [2.982, 4.062, -3.038], [5.709, 7.839, -3.038], [2.729, 9.947, -3.038], [5.962, 1.955, -3.038], [5.926, 9.839, -3.038], [2.766, 2.062, -3.038], [2.847, 5.996, -3.038], [5.844, 5.906, -3.038], [5.802, 4.873, -1.519], [2.89, 7.029, -1.519], [7.328, 10.013, -1.519], [1.364, 1.888, -1.519], [4.192, 3.996, -1.519], [4.5, 7.906, -1.519], [1.58, 3.888, -1.519], [7.111, 8.013, -1.519], [4.309, 0.045, -1.519], [4.382, 11.857, -1.519], [4.339, 10.824, 0.0], [4.352, 1.078, 0.0], [2.982, 4.062, 0.0], [5.709, 7.839, 0.0], [2.729, 9.947, 0.0], [5.962, 1.955, 0.0], [5.926, 9.839, 0.0], [2.766, 2.062, 0.0], [2.847, 5.996, 0.0], [5.844, 5.906, 0.0], [5.802, 4.873, 1.519], [2.89, 7.029, 1.519], [7.328, 10.013, 1.519], [1.364, 1.888, 1.519], [4.192, 3.996, 1.519], [4.5, 7.906, 1.519], [1.58, 3.888, 1.519], [7.111, 8.013, 1.519], [4.309, 0.045, 1.519], [4.382, 11.857, 1.519], [4.339, 10.824, 3.038], [4.352, 1.078, 3.038], [2.982, 4.062, 3.038], [5.709, 7.839, 3.038], [2.729, 9.947, 3.038], [5.962, 1.955, 3.038], [5.926, 9.839, 3.038], [2.766, 2.062, 3.038], [2.847, 5.996, 3.038], [5.844, 5.906, 3.038], [5.802, 4.873, 4.557], [2.89, 7.029, 4.557], [7.328, 10.013, 4.557], [1.364, 1.888, 4.557], [4.192, 3.996, 4.557], [4.5, 7.906, 4.557], [1.58, 3.888, 4.557], [7.111, 8.013, 4.557], [4.309, 0.045, 4.557], [4.382, 11.857, 4.557], [4.328, 10.839, 6.099], [4.351, 1.084, 6.066], [2.984, 4.063, 6.06], [5.701, 7.84, 6.062], [2.717, 9.962, 6.09], [5.963, 1.961, 6.087], [5.913, 9.85, 6.08], [2.76, 2.062, 6.081], [2.832, 5.988, 6.077], [5.844, 5.9, 6.082], [1.368, 1.887, 7.592], [7.294, 10.026, 7.599], [4.457, 7.894, 7.551], [2.849, 7.019, 7.601], [5.812, 4.871, 7.604], [4.204, 3.987, 7.578], [7.079, 8.017, 7.586], [4.31, 0.066, 7.59], [1.589, 3.879, 7.615], [4.366, 11.864, 7.642], [5.638, 7.826, 9.055], [3.014, 4.096, 9.075], [2.813, 5.993, 9.13], [2.824, 2.084, 9.108], [4.409, 1.057, 9.121], [5.829, 5.888, 9.123], [2.648, 9.985, 9.144], [5.848, 9.848, 9.091], [4.27, 10.835, 9.185], [6.02, 1.936, 9.189], [4.429, 7.898, 10.535], [7.019, 7.98, 10.537], [1.587, 1.883, 10.598], [7.171, 9.997, 10.654], [4.126, 0.016, 10.606], [4.22, 4.001, 10.612], [2.835, 7.076, 10.664], [5.815, 4.938, 10.708], [4.197, 11.881, 10.757], [1.542, 3.881, 10.724], [5.747, 7.834, 11.998], [3.064, 4.196, 12.076], [2.764, 2.122, 12.107], [2.591, 9.635, 12.081], [5.647, 9.739, 12.017], [4.381, 1.059, 12.137], [2.602, 6.055, 12.15], [5.511, 5.989, 12.162], [4.079, 10.722, 12.223], [6.735, 7.755, 14.054], [2.366, 9.306, 14.111], [2.37, 6.133, 14.142], [3.862, 4.602, 14.101], [5.371, 6.063, 14.185], [3.918, 10.786, 14.231], [6.793, 4.664, 14.347], [5.404, 9.33, 14.39], [6.806, 10.754, 14.394], [0.988, 1.768, 14.482], [5.361, 0.337, 14.514], [5.353, 3.198, 14.547], [2.406, 3.186, 14.558], [3.877, 1.771, 14.611], [2.456, 0.339, 14.589], [6.783, 7.71, 16.481], [2.431, 6.244, 16.436], [5.315, 6.231, 16.438], [2.434, 9.19, 16.463], [5.32, 9.192, 16.485], [3.87, 4.773, 16.613], [3.868, 10.658, 16.62], [6.78, 4.772, 16.585], [6.8, 10.672, 16.607], [5.327, 3.263, 16.583], [3.865, 7.709, 16.578], [2.438, 3.267, 16.597], [5.344, 0.27, 16.604], [2.437, 0.274, 16.605], [0.976, 1.758, 16.692], [3.892, 1.772, 16.722], [3.884, 1.766, 18.804], [0.981, 1.769, 18.798], [6.779, 4.762, 18.765], [6.777, 7.712, 18.734], [6.778, 10.671, 18.78], [3.876, 4.76, 18.757], [3.874, 7.713, 18.728], [3.874, 10.673, 18.764], [2.425, 3.271, 18.802], [5.335, 3.274, 18.808], [5.333, 6.242, 18.778], [5.331, 9.187, 18.778], [2.437, 0.258, 18.809], [2.418, 6.244, 18.783], [2.418, 9.187, 18.781], [5.339, 0.261, 18.802], [5.332, 3.268, 20.969], [2.43, 3.266, 20.986], [2.425, 6.241, 21.003], [2.421, 9.191, 21.005], [5.337, 0.264, 20.983], [5.329, 6.24, 21.003], [5.323, 9.193, 21.008], [2.433, 0.27, 20.977], [3.876, 4.764, 20.974], [6.78, 4.763, 20.971], [6.779, 7.72, 20.998], [6.771, 10.664, 20.967], [3.88, 1.769, 20.949], [3.873, 7.719, 21.003], [3.877, 10.663, 20.966], [0.984, 1.765, 20.953]]}}], "notes_on_the_results": {"notes": ["at electron barriers under 0.31 eV the Fermi level is inside r²SCAN's own conduction band, whose electrons may hold the barrier up", "the search could add or remove atoms at the chemical potentials given, as if from a reservoir, and the interface energy includes what that gained; had the two crystals been their only source, with pure elements left over, the same cells would give 1.64 J/m², or less if those elements reacted in turn", "the valence edge is the highest level on the k-mesh, without spin–orbit coupling, so the gap and the hole barrier may be a little over this method's converged values"]}, "run_times": ["structure search with the learned potential PET-MAD (253 atoms): 1,056 s on 16 vCPUs (AMD EPYC).", "r²SCAN relaxation (253 atoms): 432 s on 16 vCPUs (AMD EPYC).", "r²SCAN single point (253 atoms): 1,007 s on 16 vCPUs (AMD EPYC)."]}